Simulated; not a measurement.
{"formula": "Ti3Co2Ga", "space_group": "P4/mmm", "property": "magnetic ground state among collinear orders", "method": {"name": "r²SCAN", "program": "dft", "known_error": "On metals of V to Ni other than oxides and halides in our tests, it told rightly whether a magnet has a net moment or is an antiferromagnet in 82 of 96, made strong magnets' net moments 14% too large on average, and gave moments to 13 of 22 that have no magnetic order. Its competing phases and elements may have used any of our builds. Put on one zero, their energies agreed within 0.13 meV per atom in nine of ten, but about one magnetic run in fifty ended in another state."}, "notes": ["The moments are spins alone, and a site's is that within a sphere whose radius is about 0.4 of its atom's shortest bond.", "A label such as Ti1 counts that element's sites, in the structure's order.", "The polarisation is averaged over about 0.1 eV.", "Moments that are too large can reverse the polarisation's sign, as they do in iron.", "r²SCAN puts the magnetic metals Cr, Fe and Co too low in energy beside many of their compounds, so one that has been made can seem unstable, most of all where that element is among its competing phases.", "In our tests r²SCAN made most magnetic metals' net moments too large, a few by over half. A weak moment can be several times too large, and even a large one may not be real."], "caution": "Some of these results are doubtful; see the notes after them.", "values": {"magnetic_order": "ferromagnetic", "kind_of_order_is_decided_in_this_method": true, "net_moment_μB_per_formula_unit": 2.86, "magnetisation_T": 0.39, "site_moments_μB": {"Ti1": -0.26, "Ti2": 0.16, "Co": 1.52}, "spin_polarisation_at_fermi_level_percent": 68, "list_of_orders": [{"order": "parallel spins", "energy_meV_per_magnetic_atom": 0}, {"order": "spins opposed in none of the Co–Co pairs at 2.98 Å, none at 3.02 Å and all at 6.29 Å", "energy_meV_per_magnetic_atom": 24}, {"order": "spins opposed in none of the Co–Co pairs at 2.98 Å, 1/4 at 3.02 Å and none at 6.29 Å", "energy_meV_per_magnetic_atom": 24}, {"order": "spins opposed in none of the Co–Co pairs at 2.98 Å, half at 3.02 Å and none at 6.29 Å", "energy_meV_per_magnetic_atom": 53}, {"order": "spins opposed in all of the Co–Co pairs at 2.98 Å, none at 3.02 Å and none at 6.29 Å", "energy_meV_per_magnetic_atom": 58}]}, "structure": {"cell": {"a": 3.023, "c": 9.268}, "sites": [["Ti", "1a", 0, 0, 0], ["Ti", "2g", 0, 0, 0.3179], ["Co", "2h", 0.5, 0.5, 0.1605], ["Ga", "1d", 0.5, 0.5, 0.5]], "relaxed_in": "r²SCAN", "starting_structure": "a calculated one from the Alexandria database"}, "ground_state": {"method": "r²SCAN", "program": "dft", "energy_above_hull_meV_per_atom": 39}, "notes_on_the_results": {"notes": ["By their coarse meshes of k-points, the list's energies can be several meV off.", "The opposed moments on Ti are too small to count in the order's name, and over 0.5 μB they would make it ferrimagnetic.", "This is the lowest state found from 19 collinear starts. The list's distances and energies, per Co, are from rougher runs with fewer k-points, on the structure relaxed from parallel spins. With the two compared states relaxed and with the full k-points, the best other state of short period lies 20 meV per Co higher. An order that turns over less often, as with two layers up and two down, or unevenly, as with one spin in four, lies closer to parallel spins, at +17.1 meV per Co with the full k-points, but isn't counted as the best other state. The list leaves out further states, from +56 up."]}}